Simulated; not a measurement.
{"formula": "Y2MgCu2", "space_group": "Immm", "property": "plasma frequency and Fermi velocity", "method": {"name": "r²SCAN", "program": "The DFT code and BoltzTraP2 26.3.1", "known_error": "In our tests on 28 metals, its plasma frequencies missed the measured ones by 13% in the median and were mostly too high, most of all in the magnets Fe and FeSn, at 1.7 and 2.6 times the measured."}, "notes": ["BoltzTraP2 interpolated the bands from 911 irreducible k-points. The sums over the Fermi surface are at 300 K, without spin–orbit coupling. The plasma frequency is Drude's, unscreened. All electrons are taken to have one mean free path λ, which isn't calculated. Correlations that make electrons heavier are left out."], "values": {"plasma_frequency_eV": 4.35, "rms_fermi_velocity_1e5_m_per_s": 5.0, "resistivity_times_mean_free_path_1e-16_ohm_m2": 13.9, "lowest_plasma_frequency_eV": 3.04, "highest_plasma_frequency_eV": 4.98, "resistivity_times_mean_free_path_along_best_axis_1e-16_ohm_m2": 11.2, "resistivity_times_mean_free_path_along_worst_axis_1e-16_ohm_m2": 24.5}, "structure": {"cell": {"a": 4.473, "b": 5.889, "c": 8.12}, "sites": [["Y", "4i", 0, 0, 0.2903], ["Mg", "2b", 0, 0.5, 0.5], ["Cu", "4g", 0, 0.2954, 0]], "relaxed_in": "r²SCAN", "starting_structure": "a calculated one from the Alexandria database"}, "ground_state": {"method": "r²SCAN", "program": "dft", "energy_above_hull_meV_per_atom": 35, "magnetic_order": "none"}, "notes_on_the_results": {"notes": ["The plasma frequency is 4.98 eV along b, 4.75 along a and 3.04 along c, with a root mean square of 4.35. On their own k-mesh, these sums have 0.62 states per eV and atom at the Fermi level.", "The resistivity times λ is 11.2 × 10⁻¹⁶ Ω m² along b, 11.8 along a and 24.5 along c, with a harmonic mean of 13.9.", "The remaining notes are on the crystal's structure and ground state.", "The crystal lies 35 meV per atom above another structure of this formula, a measured one (COD 7222594) in space group P4/mbm."]}, "run_times": {"this_property": ["r²SCAN single point with band energies, 4 runs (5 atoms, 576 k-points): from 16 s (bands at 136 k-points) to 23 s (bands at 320 k-points) on 4 vCPUs (Intel Xeon), summing to 80 s.", "r²SCAN single point with band energies (5 atoms, 576 k-points, bands at 911 k-points): 21 s on 16 vCPUs (Intel Xeon).", "BoltzTraP2, band interpolation and Boltzmann transport, 3 runs (5 atoms, 5 bands): from 6 s (320 irreducible k-points) to 9 s (911 irreducible k-points) on 4 vCPUs (AMD EPYC), summing to 22 s.", "Together these used 12 vCPU-minutes."]}}